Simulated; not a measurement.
{"material": "amorphous HfO₂", "defect": "S in place of O", "method": "These results are calculated by density functional theory, in the hybrid HSE06 unless a key names another functional. The film is modelled by 6 periodic cells, with no surface, which were chosen from 12 for a low energy and a wide gap. First the learned potential PET-MAD-S 1.6 quenched them from the melt at about 70 K/ps, with springs to keep hot anions from pairing. r²SCAN then aged each by keeping whichever of over 100 local disturbances lowered it, and r²SCAN+rVV10 relaxed it to zero stress. Plain r²SCAN then relaxed its atoms once more. Each site is a random O atom of a cell. The film only relaxes about the defect, and isn't melted or annealed with it, so an impurity that was there during growth may be bonded otherwise. Our plane-wave PAW DFT code relaxed each charge at fixed volume and spin, first in r²SCAN (500 eV) from distorted starts and from the neighbouring charges' structures, and then in HSE06 (450 eV) from the best of those, and at some sites also from the bond that two holes make in the cell with nothing added, at Γ. Spin–orbit coupling and zero-point motion are left out. Charged cells have Kumagai and Oba's correction, and vertical levels that of Gake et al., both in our own code, with the film's dielectric constants from perturbation theory in r²SCAN, at Γ in one to three of its cells. A carrier that is trapped away from the defect gets a point charge of its own, even in a neutral cell. Where such a neutral has one pair and no spin, the defect's point charge is shifted by the dipole of the ions' moves. With a distant carrier the correction is rough, and can be off by more than the error stated below.", "known_error": "In our tests, mostly on vacancies, H and main-group guests in oxides and nitrides, a site's thermodynamic level in HSE06 moved by 0.05 eV in VASP at the same structures (root mean square), by 0.2 in a cell four times as large, and by 0.2 with 60% more starts, which moved a mean of six sites by 0.1. Most hardly moved, and a few by 1 eV or more. Those starts moved HSE06's vertical levels by 0.4 eV, and formation energies in both HSE06 and r²SCAN by 0.2, apart from two sites in Si₃N₄. Where we compared them, HSE06's gaps of such cells lay from about 1.5 eV under measured ones (SiO₂ and AlN) to about 1 over (Nb₂O₅), so whether a level near an edge is in a real film's gap isn't settled.", "check_against_measurements": "In HSE06, eleven vertical levels in amorphous oxides were 0.9 eV from measured absorption, photoemission and detrapping energies (root mean square), which misses our bar of 0.6, though an absorption also has the attraction that these leave out. The error in a change was 1.2 eV, against 2.1 for predicting none. HSE06's thermodynamic levels in two silicate glasses failed against redox potentials in melts: under 80% of pairs were in order, and changes were worse than predicting none. A melt compensates each charge and these cells don't, and the errors follow the defect's charge, by about 1 eV for each unit.", "definitions": "A level is the Fermi level at which two relaxed charges are equal in energy, whatever barrier lies between them. A vertical level keeps the atoms of its first charge, and has no attraction between electron and hole. Each method's edges are its own highest filled and lowest empty levels of the same cell with nothing added. They can be tail states, and they and the film's own traps can lie on the miscoordinated atoms that a fast quench leaves. U is the level at which a charge gains an electron less that at which it loses one. It is given only at sites where every carrier is on or beside the defect, so its mean needn't be the difference of the mean levels. A carrier counts as spread if under about half of it lies in a sphere of 15 atoms' volume. So small a cell can't hold a shallow, hydrogen-like state. A state with no unpaired electron is spin-restricted. Each method has its own state of each charge, which is the lowest that it found before any correction, except that one with a spread carrier has to be 0.7 eV lower to count, and one with a carrier trapped elsewhere 0.5 eV. Charges that weren't tried can be lower, as the film itself can trap further carriers. A bond is any contact within 0.45 Å of the covalent radii's sum that no third atom bridges at over 80°. But two cations, or two anions, that have two N or O neighbours in common count as bonded only if they share a filled orbital near the gap. Formation energies have the Fermi level at the method's own valence edge, and exchange atoms with orthorhombic S₈ and O₂ molecules. They leave out what the glass itself gained, where undoing the defect shows a gain.", "charges_tried": ["+2", "+1", "0", "−1"], "sites": 6, "levels": [{"charges": "+2/+1", "above_valence_edge_in_hse06_ev": {"mean": 3.1, "standard_deviation": 0.61, "sites": 6}, "below_conduction_edge_in_hse06_ev": {"mean": 2.51, "standard_deviation": 0.6, "sites": 6}, "above_valence_edge_by_site_in_hse06_ev": [3.89, 3.11, 3.25, 2.12, 2.77, 3.49], "above_valence_edge_where_all_carriers_are_on_or_beside_the_defect_in_hse06_ev": {"mean": 3.3, "standard_deviation": 0.42, "sites": 5}, "above_valence_edge_in_r2scan_ev": {"mean": 2.16, "standard_deviation": 0.62, "sites": 6}, "notes_on_hse06": ["At 1 of the 6 sites a carrier lies mainly on the film's atoms beyond the defect's first neighbours at charge +2 and +1, in a trap that the film has anyway or that the defect made."]}, {"charges": "+1/0", "above_valence_edge_in_hse06_ev": {"mean": 1.57, "standard_deviation": 0.38, "sites": 6}, "below_conduction_edge_in_hse06_ev": {"mean": 4.05, "standard_deviation": 0.39, "sites": 6}, "above_valence_edge_by_site_in_hse06_ev": [1.73, 1.97, 1.93, 1.05, 1.52, 1.2], "above_valence_edge_where_all_carriers_are_on_or_beside_the_defect_in_hse06_ev": {"mean": 1.67, "standard_deviation": 0.32, "sites": 5}, "above_valence_edge_in_r2scan_ev": {"mean": 0.89, "standard_deviation": 0.35, "sites": 6}, "notes_on_hse06": ["At 1 of the 6 sites a carrier lies mainly on the film's atoms beyond the defect's first neighbours at charge +1, in a trap that the film has anyway or that the defect made."]}, {"charges": "0/−1", "above_valence_edge_in_hse06_ev": {"mean": 4.86, "standard_deviation": 0.23, "sites": 6}, "below_conduction_edge_in_hse06_ev": {"mean": 0.75, "standard_deviation": 0.25, "sites": 6}, "above_valence_edge_by_site_in_hse06_ev": [5.04, 4.66, 5.01, 4.91, 4.49, 5.06], "above_valence_edge_where_all_carriers_are_on_or_beside_the_defect_in_hse06_ev": {"mean": 4.87, "standard_deviation": 0.26, "sites": 4}, "above_valence_edge_in_r2scan_ev": {"mean": 4.03, "standard_deviation": 0.23, "sites": 6}, "notes_on_hse06": ["At 4 of the 6 sites the spin changes on the atoms beside the S, and hardly on the S itself.", "At 2 of the 6 sites a carrier lies mainly on the film's atoms beyond the defect's first neighbours at charge −1, in a trap that the film has anyway or that the defect made."]}, {"charges": "+2/0", "above_valence_edge_in_hse06_ev": {"mean": 2.34, "standard_deviation": 0.43, "sites": 6}, "below_conduction_edge_in_hse06_ev": {"mean": 3.28, "standard_deviation": 0.43, "sites": 6}, "above_valence_edge_by_site_in_hse06_ev": [2.81, 2.54, 2.59, 1.59, 2.14, 2.35], "above_valence_edge_where_all_carriers_are_on_or_beside_the_defect_in_hse06_ev": {"mean": 2.49, "standard_deviation": 0.25, "sites": 5}, "above_valence_edge_in_r2scan_ev": {"mean": 1.52, "standard_deviation": 0.4, "sites": 6}, "notes_on_hse06": ["At 1 of the 6 sites a carrier lies mainly on the film's atoms beyond the defect's first neighbours at charge +2, in a trap that the film has anyway or that the defect made."]}], "vertical_levels": [{"from_charge": "+2", "to_charge": "+1", "above_valence_edge_in_hse06_ev": {"mean": 5.22, "standard_deviation": 0.3, "sites": 2}, "below_conduction_edge_in_hse06_ev": {"mean": 0.35, "standard_deviation": 0.1, "sites": 2}, "above_valence_edge_by_site_in_hse06_ev": [null, 5.01, null, null, 5.44, null], "notes_on_hse06": ["At 4 of the 6 sites there is no value, as a carrier lay away from the defect, the orbital nearest the gap wasn't the defect's, the changed state wasn't found on it, or a calculation failed. Any mean leaves such sites out."]}, {"from_charge": "+1", "to_charge": "+2", "above_valence_edge_in_hse06_ev": {"mean": 0.67, "standard_deviation": 0.52, "sites": 5}, "below_conduction_edge_in_hse06_ev": {"mean": 4.96, "standard_deviation": 0.58, "sites": 5}, "above_valence_edge_by_site_in_hse06_ev": [1.15, 0.77, 0.69, null, -0.2, 0.96], "notes_on_hse06": ["At 1 of the 6 sites there is no value, as a carrier lay away from the defect, the orbital nearest the gap wasn't the defect's, the changed state wasn't found on it, or a calculation failed. Any mean leaves such sites out.", "At 1 of the 6 sites it lies within the valence band."]}, {"from_charge": "+1", "to_charge": "0", "above_valence_edge_in_hse06_ev": {"mean": 3.54, "standard_deviation": 0.47, "sites": 5}, "below_conduction_edge_in_hse06_ev": {"mean": 2.09, "standard_deviation": 0.53, "sites": 5}, "above_valence_edge_by_site_in_hse06_ev": [3.74, 3.58, 3.45, null, 2.81, 4.09], "notes_on_hse06": ["At 1 of the 6 sites there is no value, as a carrier lay away from the defect, the orbital nearest the gap wasn't the defect's, the changed state wasn't found on it, or a calculation failed. Any mean leaves such sites out."]}, {"from_charge": "0", "to_charge": "+1", "above_valence_edge_in_hse06_ev": {"mean": 0.58, "standard_deviation": 0.15, "sites": 4}, "below_conduction_edge_in_hse06_ev": {"mean": 5.06, "standard_deviation": 0.23, "sites": 4}, "above_valence_edge_by_site_in_hse06_ev": [0.54, 0.66, 0.72, null, 0.38, null], "notes_on_hse06": ["At 2 of the 6 sites there is no value, as a carrier lay away from the defect, the orbital nearest the gap wasn't the defect's, the changed state wasn't found on it, or a calculation failed. Any mean leaves such sites out."]}, {"from_charge": "0", "to_charge": "−1", "above_valence_edge_in_hse06_ev": {"mean": 5.46, "sites": 1}, "below_conduction_edge_in_hse06_ev": {"mean": 0.26, "sites": 1}, "above_valence_edge_by_site_in_hse06_ev": [null, null, null, null, 5.46, null], "notes_on_hse06": ["At 5 of the 6 sites there is no value, as a carrier lay away from the defect, the orbital nearest the gap wasn't the defect's, the changed state wasn't found on it, or a calculation failed. Any mean leaves such sites out."]}, {"from_charge": "−1", "to_charge": "0", "above_valence_edge_in_hse06_ev": {"mean": 3.75, "standard_deviation": 0.23, "sites": 4}, "below_conduction_edge_in_hse06_ev": {"mean": 1.91, "standard_deviation": 0.29, "sites": 4}, "above_valence_edge_by_site_in_hse06_ev": [null, null, 3.83, 4.0, 3.44, 3.75], "notes_on_hse06": ["At 2 of the 6 sites there is no value, as a carrier lay away from the defect, the orbital nearest the gap wasn't the defect's, the changed state wasn't found on it, or a calculation failed. Any mean leaves such sites out."]}], "u_by_charge_in_hse06_ev": {"+1": {"mean": -1.63, "standard_deviation": 0.55, "sites": 5}, "0": {"mean": 3.31, "standard_deviation": 0.48, "sites": 3}}, "states_in_hse06": [{"charge": "+2", "sites_by_where_its_carriers_lie": {"on or beside the defect": 5, "some trapped elsewhere in the film": 1}, "sites_where_it_is_the_lowest_of_the_charges_tried_somewhere_in_the_gap": 6, "sites_by_unpaired_electrons": {"0": 6}, "sites_with_a_new_bond_between_anions": {"O–S": 5, "O–O": 1}, "the_guests_spin_and_bonds_are_of": "the 5 of these sites with no carrier elsewhere", "bonds_of_the_added_S": {"Hf": {"mean_number": 2.2, "mean_length_angstrom": 2.71}, "O": {"mean_number": 1.0, "mean_length_angstrom": 1.67}}, "formation_energy_in_r2scan_ev": {"mean": 1.09, "standard_deviation": 0.47, "sites": 6}}, {"charge": "+1", "sites_by_where_its_carriers_lie": {"on or beside the defect": 5, "some trapped elsewhere in the film": 1}, "sites_where_it_is_the_lowest_of_the_charges_tried_somewhere_in_the_gap": 0, "sites_by_unpaired_electrons": {"1": 6}, "sites_by_element_with_most_spin": {"S": 5, "O": 1}, "the_guests_spin_and_bonds_are_of": "the 5 of these sites with no carrier elsewhere", "spin_on_the_added_S_where_the_state_has_unpaired_electrons": {"mean": 0.51, "standard_deviation": 0.09, "sites": 5}, "bonds_of_the_added_S": {"Hf": {"mean_number": 3.6, "mean_length_angstrom": 2.65}, "O": {"mean_number": 0.4, "mean_length_angstrom": 2.1}}, "formation_energy_in_r2scan_ev": {"mean": 3.25, "standard_deviation": 0.79, "sites": 6}}, {"charge": "0", "sites_where_it_is_the_lowest_of_the_charges_tried_somewhere_in_the_gap": 6, "sites_by_unpaired_electrons": {"0": 6}, "bonds_of_the_added_S": {"Hf": {"mean_number": 4.3, "mean_length_angstrom": 2.61}}, "formation_energy_in_r2scan_ev": {"mean": 4.14, "standard_deviation": 0.94, "sites": 6}}, {"charge": "−1", "sites_by_where_its_carriers_lie": {"on or beside the defect": 4, "some trapped elsewhere in the film": 2}, "sites_where_it_is_the_lowest_of_the_charges_tried_somewhere_in_the_gap": 6, "sites_by_unpaired_electrons": {"1": 6}, "sites_by_element_with_most_spin": {"Hf": 6}, "the_guests_spin_and_bonds_are_of": "the 4 of these sites with no carrier elsewhere", "spin_on_the_added_S_where_the_state_has_unpaired_electrons": {"mean": 0.06, "standard_deviation": 0.03, "sites": 4}, "bonds_of_the_added_S": {"Hf": {"mean_number": 4.2, "mean_length_angstrom": 2.63}}, "formation_energy_in_r2scan_ev": {"mean": 8.16, "standard_deviation": 1.03, "sites": 6}}], "film": {"cells": 6, "atoms_in_a_cell": {"Hf": 36, "O": 72}, "atoms_of_all_its_cells_by_number_of_bonds_in_r2scan": {"Hf": {"5": 4, "6": 77, "7": 113, "8": 20, "9": 2}, "O": {"2": 9, "3": 265, "4": 152, "5": 6}}, "density_in_r2scan_rvv10_g_per_cm3": 9.64, "static_dielectric_constant_in_r2scan": 19.14, "electronic_dielectric_constant_in_r2scan": 4.52, "gap_in_hse06_ev": 5.62, "gap_in_r2scan_ev": 4.49, "cells_found_to_trap_one_hole_stably_with_nothing_added_in_hse06": "6 of 6", "level_of_that_hole_above_valence_edge_in_hse06_ev": {"mean": 1.0, "standard_deviation": 0.14, "sites": 6}, "cells_found_to_trap_one_electron_stably_with_nothing_added_in_hse06": "5 of 5", "level_of_that_electron_above_valence_edge_in_hse06_ev": {"mean": 5.04, "standard_deviation": 0.13, "sites": 5}}, "run_times": ["a batch of r²SCAN relaxations in our DFT code, 131 runs (108 atoms): 16 to 896 s each on 16 vCPUs (AMD EPYC, Intel Xeon).", "a batch of HSE06 relaxations in our DFT code, 38 runs (2 to 108 atoms): 22 to 932 s each on 16 vCPUs (AMD EPYC, Intel Xeon).", "a batch of HSE06 single points in our DFT code, 6 runs (108 atoms): 57 to 630 s each on 16 vCPUs (AMD EPYC).", "a further HSE06 relaxation in our DFT code, 2 runs (108 atoms): 97 to 483 s each on 16 vCPUs (Intel Xeon).", "a further r²SCAN relaxation in our DFT code, 2 runs (108 atoms): 29 to 72 s each on 16 vCPUs (Intel Xeon).", "a further r²SCAN relaxation in our DFT code, 2 runs (108 atoms): 41 to 71 s each on 8 vCPUs (Intel Xeon)."]}